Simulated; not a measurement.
{"formula": "La2OsO5", "space_group": "I4/m", "property": "electric field gradients and quadrupole couplings", "method": {"name": "r²SCAN", "program": "dft", "known_error": "These runs use the DFT code's usual PAW data, as the ground state did."}, "notes": ["The gradients are for atoms at rest. Vzz is the tensor's principal value of largest size. A coupling is the size of eQVzz/h, for the isotope's tabulated quadrupole moment Q (Stone, IAEA, INDC(NDS)-0833, 2021). A site's number counts its element's sites in the structure's order.", "Spin–orbit coupling is left out, which can move the gradients at and beside Os. In our tests it moved some heavy elements' by next to nothing, and Bi's in Bi₂Se₃ by over half.", "We haven't compared a gradient at Os with measurement, so the known error doesn't cover it.", "The gradients are those of the magnetic state, whose order, uneven filling of the orbitals or slight distortion can give a site a gradient or an asymmetry that the structure's symmetry forbids. Where it makes a site's atoms differ, the largest is given. An NQR line leaves out the hyperfine field of that order, which would split it.", "The gradient at Os depends on how its open d shell is filled, which spin–orbit coupling, left out here, can change. In our tests on four salts of Fe with nearly degenerate d orbitals, the splittings were mostly 1.6 to 3 times too large.", "The remaining notes are on the crystal's structure and ground state.", "The magnetic orders were compared without spin–orbit coupling, which is strong on Os, and can change which is lowest.", "r²SCAN can choose the wrong magnetic order, or give one to a crystal that really has none."], "caution": "The crystal's structure or ground state is in some doubt; see the notes after the results.", "structure": {"cell": {"a": 8.96, "c": 6.028}, "sites": [["La", "8h", 0.1055, 0.3182, 0], ["Os", "4e", 0, 0, 0.318], ["O", "4d", 0, 0.5, 0.25], ["O", "16i", 0.0942, 0.8137, 0.2413]], "relaxed_in": "r²SCAN", "starting_structure": "a calculated one from the Open Quantum Materials Database"}, "values": {"sites": {"La": {"Vzz_1e21_V_per_m2": 6.04, "asymmetry": 0.59, "isotope": "139La", "quadrupole_coupling_size_MHz": 30.1, "highest_NQR_line_MHz": 6.21}, "Os": {"Vzz_1e21_V_per_m2": 75.9, "asymmetry": 0.0, "Vzz_axis": "along c", "isotope": "189Os", "quadrupole_coupling_size_MHz": 1579, "highest_NQR_line_MHz": 789}, "O1": {"Vzz_1e21_V_per_m2": 0.23, "asymmetry": 0.0, "isotope": "17O", "quadrupole_coupling_size_MHz": 0.143, "highest_NQR_line_MHz": 0.043}, "O2": {"Vzz_1e21_V_per_m2": 6.14, "asymmetry": 0.55, "isotope": "17O", "quadrupole_coupling_size_MHz": 3.8, "highest_NQR_line_MHz": 1.08}}}, "ground_state": {"method": "r²SCAN", "program": "dft", "energy_above_hull_meV_per_atom": 0, "magnetic_order": "antiferromagnetic"}, "notes_on_the_results": {"notes": ["By Löwdin's projections in the DFT code, Os's d orbitals hold 5.98 electrons, and dxy + dx²−y² − (dxz + dyz)/2 − dz² is −0.19, with z along the axis of Vzz. These counts move charge from anions to cations, so they compare only between sites with like neighbours, and to about 0.03 electron. A positive imbalance makes Vzz more positive, but uneven p orbitals, which aren't counted, often outweigh it.", "The remaining notes are on the crystal's structure and ground state.", "Without a U, the gap in r²SCAN of a compound with moments on an open d shell can be several times too narrow."]}, "run_times": {"this_property": ["r²SCAN single point with electric field gradients (16 atoms, 192 k-points, spin-polarised): 3.5 min on 4 vCPUs (Intel Xeon).", "r²SCAN single point (16 atoms, 192 k-points, spin-polarised): 37 s on 16 vCPUs (Intel Xeon).", "Together these used 24 vCPU-minutes."]}}